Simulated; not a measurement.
{"formula": "La8O8Te3Se", "space_group": "P4/mmm", "property": "lattice thermal conductivity", "of": {"temperature_K": 300}, "method": {"name": "the phonons' Boltzmann equation with three-phonon, four-phonon and isotope scattering, and wave-like tunnelling between branches, on forces from r²SCAN", "program": "The DFT code, phono3py 4.13 and FourPhonon 1.3, with our own scripts for the force constants", "known_error": "In our test of r²SCAN near 300 K on 44 crystals that are bonded in three dimensions, it lay typically 13% above single crystals' measured values and 50% above polycrystals', and one in ten was off by a factor of 2."}, "notes": ["Te and Se are ordered here on sites with like surroundings, over which a real sample may mix them at random. The conductivity is the ordered model's. Scattering by disorder is left out, so the disordered alloy's may be several times lower, above all where it mixes unlike masses.", "The conductivity is a mean over directions, for the perfect lattice as it is at 0 K, whether or not that survives to this temperature.", "The force constants were fitted to the forces in 64 randomly displaced supercells, with Born charges found by perturbation theory with r²SCAN.", "The strongest bonds set the cubic forces' share, which says little of a loosely held atom.", "The carriers' medians are weighted by the heat that each mode carries, and that of the free path needn't be the product of the other two. These medians follow whichever modes still carry the heat, so more scattering can raise them.", "The carriers' speed along a direction is only its part that way, and the figures that name no direction are of the mean.", "Branches are counted from the lowest at each wavevector.", "The phonons' mesh has 363 wavevectors, and a listed mode's share of the heat is that of all its equivalent wavevectors together. The modes nearest Γ also stand for the longer waves that the mesh misses, so their shares, and those of the lowest frequencies, depend on the mesh.", "Tunnelling between branches is in the conductivity, and is left out of the shares of the heat and of the medians.", "This cell is nearly made up of copies of a smaller one, whose branches it folds together, so tunnelling's share isn't settled. In our test, on structures that a learned potential relaxed and with its forces, practically pure MgO, Si and AlN in cells of 16 to 64 atoms got 11 to 25% less conductivity than in their own cells, and up to 22% of it counted as tunnelling, against under 1%.", "An element's sites are numbered in the order in which the structure lists them.", "Wavevectors q are in the reciprocal axes of the conventional cell.", "The values leave out spin–orbit coupling.", "The remaining notes are on the crystal's structure and ground state.", "The gap in r²SCAN is typically 20 to 30% too narrow, by our tests.", "With spin–orbit coupling a gap in r²SCAN is usually too narrow, so it needn't be nearer the real one than the gap without."], "caution": "Some of these results are doubtful; see the notes after them.", "values": {"conductivity_W_per_m_K": 6.0, "conductivity_by_axis_W_per_m_K": {"a": 8.0, "b": 8.0, "c": 2.1}, "isotopically_pure_conductivity_W_per_m_K": 6.1, "conductivity_in_100_nm_grains_W_per_m_K": 4.7, "conductivity_by_axis_within_one_100_nm_grain_W_per_m_K": {"a": 6.4, "b": 6.4, "c": 1.4}, "frequency_below_which_heat_is_carried_in_100_nm_grains_cm-1": {"50%": 80, "90%": 349}, "percent_of_heat_by_the_lowest_three_branches_in_100_nm_grains": 16, "lattice_thermal_diffusivity_mm2_per_s": 3.6, "isochoric_heat_capacity_MJ_per_m3_K": 1.67, "heat_carriers": {"median_free_path_nm": 15, "median_speed_km_per_s": 2.2, "median_lifetime_ps": 7.5, "percent_of_heat_capacity_that_carries_half_the_heat": 7.0}, "heat_carriers_along_the_best_direction": {"median_speed_km_per_s": 1.7, "median_lifetime_ps": 6.7, "percent_of_heat_capacity_that_carries_half_the_heat": 5.5}, "heat_carriers_along_the_worst_direction": {"median_speed_km_per_s": 1.9, "median_lifetime_ps": 19, "percent_of_heat_capacity_that_carries_half_the_heat": 0.21}, "frequency_below_which_heat_is_carried_cm-1": {"50%": 72, "90%": 339}, "percent_of_heat_by_frequency_cm-1": {"0 to 50": 28, "50 to 100": 42, "100 to 150": 11, "150 to 200": 2, "200 to 250": 0, "250 to 300": 1, "300 to 350": 9, "350 to 400": 5, "over 400": 3}, "percent_of_heat_by_branch": {"1": 5, "2": 8, "3": 5, "4": 7, "5": 5, "6": 8, "7 to 60": 61}, "modes_that_carry_the_most_heat": [{"branch": 6, "at": "q = (1/11, 0, 0)", "equivalent_wavevectors": 4, "frequency_cm-1": 35, "speed_km_per_s": 4.1, "lifetime_ps": 54, "percent_of_heat": 3.7}, {"branch": 4, "at": "q = (1/11, 0, 1/3)", "equivalent_wavevectors": 8, "frequency_cm-1": 29, "speed_km_per_s": 2.5, "lifetime_ps": 110, "percent_of_heat": 2.8}, {"branch": 2, "at": "q = (1/11, 1/11, 0)", "equivalent_wavevectors": 4, "frequency_cm-1": 31, "speed_km_per_s": 2.8, "lifetime_ps": 100, "percent_of_heat": 2.5}, {"branch": 5, "at": "q = (0, 0, 1/3)", "equivalent_wavevectors": 2, "frequency_cm-1": 17, "speed_km_per_s": 4.1, "lifetime_ps": 89, "percent_of_heat": 1.4}, {"branch": 7, "at": "q = (1/11, 0, 1/3)", "equivalent_wavevectors": 8, "frequency_cm-1": 38, "speed_km_per_s": 3.7, "lifetime_ps": 14, "percent_of_heat": 1.3}, {"branch": 1, "at": "q = (1/11, 0, 1/3)", "equivalent_wavevectors": 8, "frequency_cm-1": 19, "speed_km_per_s": 2.9, "lifetime_ps": 19, "percent_of_heat": 1.0}, {"branch": 2, "at": "q = (1/11, 0, 0)", "equivalent_wavevectors": 4, "frequency_cm-1": 20, "speed_km_per_s": 2.6, "lifetime_ps": 35, "percent_of_heat": 1.0}, {"branch": 8, "at": "q = (1/11, 1/11, 1/3)", "equivalent_wavevectors": 8, "frequency_cm-1": 48, "speed_km_per_s": 3.3, "lifetime_ps": 15, "percent_of_heat": 0.9}], "heat_capacity_weighted_anharmonic_linewidth_percent_of_frequency": 1.9, "cubic_forces_at_classical_thermal_displacements_percent_of_harmonic": 14, "four_phonon_percent_of_heat_carrying_phonons_scattering": 11, "tunnelling_percent_of_conductivity": null}, "structure": {"cell": {"a": 4.105, "c": 26.143}, "sites": [["La", "2g", 0, 0, 0.1727], ["La", "2g", 0, 0, 0.3331], ["La", "2h", 0.5, 0.5, 0.0802], ["La", "2h", 0.5, 0.5, 0.4254], ["O", "4i", 0, 0.5, 0.1264], ["O", "4i", 0, 0.5, 0.3793], ["Te", "1a", 0, 0, 0], ["Te", "2h", 0.5, 0.5, 0.2529], ["Se", "1b", 0, 0, 0.5]], "relaxed_in": "r²SCAN", "starting_structure": "a calculated one from the Materials Project"}, "ground_state": {"method": "r²SCAN", "program": "dft", "energy_above_hull_meV_per_atom": 4, "magnetic_order": "none"}, "notes_on_the_results": {"notes": ["The conductivity would be 19% higher without four-phonon scattering, and 11% lower in the relaxation-time approximation.", "Our own correction for the longest sound waves, which phono3py's mesh samples poorly, gives 5% of the conductivity.", "The grains' walls are taken to scatter every phonon. The conductivity in grains includes 0.24 W/(m K) of tunnelling, which was calculated again with the walls' scattering added to the modes' widths. The values by axis within one grain include tunnelling.", "Tunnelling isn't calculated again for the mean values without four-phonon scattering and with one isotope of each element, but is held at 0.24 W/(m K).", "By the fitted force constants, the lowest optical mode at Γ is 14 cm⁻¹, moving the atoms mostly perpendicular to c, with 77% of its kinetic energy on La (35% on La4 and 30% on La2) and 16% on Te (16% on Te2); and the lowest mode of the waves that double the cell, at Z, is 5 cm⁻¹, moving the atoms mostly perpendicular to c, with 69% of its kinetic energy on La (18% on La3 and 18% on La1) and 24% on Te (15% on Te2). Under 40 cm⁻¹ the fit can be off by tens of cm⁻¹, and can hide a weak instability. A mode can be low because its atoms are heavy, so these shares needn't show which atom is held most loosely.", "In its harmonic spectrum, by frozen waves, a mode at Γ or on the zone's boundary is too soft, beside the calculation's noise, to be sure of its frequency or that it's real."]}, "run_times": {"this_property": ["Drawing of randomly displaced supercells: 2 s on 4 vCPUs (AMD EPYC).", "r²SCAN single point, 66 runs: from 16 s (60 atoms, 6 k-points) to 45 s (100 atoms, 4 k-points) on 16 vCPUs (AMD EPYC), summing to 32 min.", "r²SCAN single point, 2 runs (60 atoms, 3 k-points): 27 s each on 4 vCPUs (AMD EPYC).", "r²SCAN DFPT permittivity and Born charges with their ground state (20 atoms, 49 k-points, further k-points of its own for the field's response): 59 s on 16 vCPUs (AMD EPYC).", "phono3py and FourPhonon, phonon Boltzmann transport with three-phonon scattering and randomly sampled four-phonon processes, after a fit of force constants to given forces (20 atoms, 363 three-phonon q-points): 4.8 min on 16 vCPUs (AMD EPYC).", "Together these used 10 vCPU-hours."]}}